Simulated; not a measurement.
{"formula": "SrAl2Se4", "space_group": "Cccm", "property": "band gap", "method": {"name": "HSE06, without phonons or spin–orbit coupling, but for the values that name the coupling", "program": "dft"}, "notes": ["Coordinates of k are in the reciprocal axes of the conventional cell."], "values": {"band_gap_eV": 4.1, "gap_type": "indirect", "valence_top_at": "zone-boundary point k = (0, 0, 0.5)", "conduction_bottom_at": "Γ", "least_direct_gap_eV": 4.15, "least_direct_gap_at": "Γ", "band_gap_with_spin_orbit_eV": 4.06}, "structure": {"cell": {"a": 6.202, "b": 10.926, "c": 10.961}, "sites": [["Sr", "4a", 0, 0, 0.25], ["Al", "8l", 0.001, 0.2591, 0], ["Se", "8k", 0.25, 0.25, 0.1671], ["Se", "8l", 0.2365, 0.9167, 0]], "relaxed_in": "r²SCAN+rVV10", "starting_structure": "a calculated one from the Materials Project"}, "ground_state": {"method": "r²SCAN+rVV10", "program": "dft", "energy_above_hull_meV_per_atom": 0, "band_gap_eV": 3.63, "magnetic_order": "none"}, "notes_on_the_results": {"notes": ["At their nearest, the two edges' k-points lie 0.29 Å⁻¹ apart.", "The gap with spin–orbit coupling is HSE06's, less the 0.04 eV that the coupling takes from the gap in r²SCAN on this structure."], "on_the_method": {"known_error": "In our tests on crystals other than halides to which it gave 4 to 6 eV, HSE06 missed 14 measured band gaps by 0.4 eV on average, nearly always too narrow, and 28 edges of absorption by as much, either way."}}, "run_times": {"this_property": ["HSE06 single point with band energies (14 atoms, 18 k-points, bands at 5 k-points): 1.8 min on 16 vCPUs (AMD EPYC).", "r²SCAN single point, 2 runs (14 atoms): 7 s (32 k-points) and 9 s (108 k-points) on 4 vCPUs (AMD EPYC).", "r²SCAN single point with band energies (14 atoms, 32 k-points, bands at 57 k-points): 9 s on 16 vCPUs (Intel Xeon).", "r²SCAN single point with band energies (14 atoms, 32 k-points, bands at 26 k-points): 24 s on 4 vCPUs (Intel Xeon).", "r²SCAN+SOC single point with band energies (14 atoms, 32 k-points, with a search for the band edges): 9.3 min on 16 vCPUs (AMD EPYC).", "Together these used 3.1 vCPU-hours.", "Of these, the runs added for a study of the band edges with spin–orbit coupling used 2.6 vCPU-hours."]}}